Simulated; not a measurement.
{"film": "amorphous In–Ga–Zn oxide (In:Ga:Zn = 2:3:1)", "defect": "one H in an oxygen vacancy", "method": "Plane-wave PAW DFT in VASP 6.6.1, with the potentials In_d, Ga_d_GW, Zn, O and H, at 450 eV, in a periodic amorphous cell of about 72 metal atoms, made self-consistent at the one k-point (¼, ¼, ¼). Each run begins with a rough one in PBEsol, which in a charged cell gives a BRMIX warning, as it starts from neutral atoms. Every run is a single point at a structure that r²SCAN relaxed in our DFT code, in a cell that a learned potential had quenched. A defect's structure is a minimum from a search about one site. It needn't be the lowest there, nor its charge the stable one. The cell has one defect for about 100 O, and a uniform background cancels any charge. Its O are matched to the perfect film's by the least movement, which also names any vacant site, and a distance from the defect is from the nearest of that site and its H. r²SCAN and LAK are meta-GGAs, and HSE06 is a screened hybrid. A shift is a core electron's binding energy, as XPS sees it, less its element's mean in the perfect cell. An initial-state shift has no hole, and is that of the depth of r²SCAN's 1s level, for the metals too. A shift with the hole comes from the cost in total energy of taking an electron from one atom's O 1s, In 3d, Ga 2p or Zn 2p shell and out of the cell, while the valence electrons relax, without spin, and the atoms and the other core electrons are held. That cost less the 1s level's depth is set against its mean over eight O, or two atoms of that metal, drawn at random from the perfect cell, and the difference is added to the initial-state shift. A defect's cell is aligned with the perfect one on the levels of the half of the atoms that lie furthest from the defect. The atoms described are any hydroxyl's O, the nearest metal to any H on metal and, where electrons are trapped, the nearby metal or pair of metals whose spheres gain most s electrons in r²SCAN. Beside an H, those must also match the metals that hold the electrons in our DFT code. If that leaves no O or no metal, the most changed one is added, which is that within 4 Å whose 1s level the defect moves most, up or down. In, Ga and Zn count as bonded to O within 2.65, 2.35 and 2.5 Å, and to H within 2.45, 2.2 and 2.25, and H to O within 1.3.", "film's_making": "The film is modelled by 8 cubic, periodic and stoichiometric cells of 174 atoms, with no surface and no hydrogen of their own. A learned potential cooled each from a melt, at 10 K/ps from 1,900 to 700 K, at no pressure. r²SCAN relaxed the cells to zero pressure, though a cube keeps a shear stress of about 1 GPa, and aged them: it put a vacancy (neutral, and +2) or a proton at each O, or a hydride beside each metal atom, relaxed, undid that and relaxed again, and kept any form that was over 0.04 eV lower with no O–O or metal–metal bond. A wider search can still find lower ones. A sputtered or ALD film isn't made so, and its structure may differ.", "known_errors": "An initial-state shift can have the wrong sign beside a defect: in our first 450 or so defects, r²SCAN's hole added 0.4 to 1.0 eV at a hydroxyl, and took 0.3 to 1.0 eV from a metal with trapped electrons, 0.2 ± 0.1 from a hydride's metal and 0.1 ± 0.2 from an O beside a vacancy. Beside a charged defect that was alone, with no free carriers, the shifts would be roughly 0.2 eV higher for each positive charge and lower for each negative one, which can be 100% of them, and that isn't added. The few drawn atoms leave the zero of the shifts with a hole unsure by about 0.04 eV, or 8% of a shift of 0.5 eV. In five defects' cells, a cutoff of 600 eV or four k-points moved r²SCAN's shifts by at most 0.01 eV, or 2% of their mean size. Between gases, such shifts were within about 5% of those of PySCF with all electrons, though each metal had only two or three gases. No larger cell was tried, and no second code has repeated a film.", "lab_check": "Against hydroxyls' measured O 1s shifts in eight crystalline hydroxides and oxyhydroxides, r²SCAN's were 14% (0.16 eV) off on average, mostly too small, which passes our bar of 25%. LAK's and HSE06's were 12% off. In amorphous InGaZnO₄, ZnGa₂O₄ and ZnAl₂O₄, seven separations of O 1s from a metal's line, less the same in that metal's own oxide, were 92% (0.23 eV) off in r²SCAN, which misses that bar, though the sources themselves scatter by 0.1 to 0.3 eV. The shifts of metal–metal bonds in GaSe and InSe had the right sign and were 33% too small, but are too few for a test. No shift at a vacancy or a hydride was checked.", "series": "XPS shifts: single H atoms in oxygen vacancies in amorphous In–Ga–Zn oxide (In:Ga:Zn = 2:3:1)", "cell": {"name": "cell 7, site 98", "atoms_with_no_defect": "In24 Ga36 Zn12 O102", "side_Å": 12.98, "film's_density_g/cm³": 5.81}, "charge": "−1", "hydrogen_is": "H on metal", "metals_about_the_vacant_site_in_the_perfect_film": "InGa2Zn", "atoms_within_4_Å_of_the_defect_or_described_below,_by_their_numbers_in_this_cell,_xyz_in_Å": "the vacant site: -0.89 -1.31 -0.88; H 173: 0.00 0.00 0.00; Ga 48: 1.46 0.72 0.13; Ga 28: -1.45 -2.20 -2.13; Ga 50: 0.00 -2.69 -0.19; O 110: -2.17 -0.55 -2.65; O 157: 0.70 1.88 -1.46; Zn 62: -3.03 -1.89 0.24; O 91: 2.05 -0.28 1.65; In 22: -1.02 1.13 -2.32; In 11: 0.28 -0.60 2.73; O 87: -0.03 -2.34 1.62; O 108: -3.10 -3.03 -1.55; O 104: -0.15 -2.38 -3.45; In 21: -2.21 1.57 1.22; O 106: -0.74 1.21 2.66; O 113: 1.74 -2.86 -0.85; O 85: 2.91 0.27 -0.95; O 76: 1.77 2.27 1.10; O 77: -2.30 2.01 -0.85; O 111: -2.86 -0.42 1.51; Zn 64: 1.75 -2.70 -2.73; O 90: -0.16 -4.63 0.51; O 96: -4.55 -0.88 -0.67; O 154: -2.75 -3.45 1.53; Ga 59: 0.56 3.61 1.16; In 16: 2.45 1.10 -2.84; O 139: -1.27 3.60 1.14", "about_this_form": ["A wider search in r²SCAN has since found a lower form at this site and charge.", "Its H is bonded as at charge +1, and metals nearby trap the two further electrons. Except in Ga-rich films with no In, such forms nearly always lie over their site's form at +1 in HSE06, even with the Fermi level at the conduction edge."], "atoms": [{"line": "O 1s of atom 91", "is": "the most changed O within 4 Å", "neighbours_(and_how_many_O_each_metal_has)": "Ga at 1.91 Å (4 O), In at 2.10 Å (5 O), In at 2.17 Å (6 O), Zn at 2.19 Å (5 O)", "from_the_defect_Å": 2.64, "in_the_perfect_film": "Ga at 1.83 Å (4 O), Ga at 1.90 Å (4 O), In at 2.18 Å (6 O)", "moved_from_there_Å": 0.89, "initial-state_shift_in_r²SCAN_eV": -0.82, "of_which_the_change_from_the_perfect_film_eV": -1.09, "shift_with_the_hole_eV": {"r²SCAN": -0.91, "LAK": -0.96, "HSE06": -0.93}}, {"line": "Ga 2p of atom 48", "is": "the nearest metal to an H on metal", "neighbours": "O at 1.86, 1.86, 1.91 and 2.11 Å; H at 1.63 Å; nearest metal Zn at 2.97 Å", "from_the_defect_Å": 1.63, "in_the_perfect_film": "O at 1.80, 1.83, 1.83 and 1.86 Å; nearest metal Zn at 2.99 Å", "moved_from_there_Å": 0.5, "initial-state_shift_in_r²SCAN_eV": -0.42, "of_which_the_change_from_the_perfect_film_eV": -0.42, "shift_with_the_hole_eV": {"r²SCAN": -0.6, "LAK": -0.62, "HSE06": -0.62}}, {"line": "Ga 2p of atom 50", "is": "a metal with a share of the trapped electrons", "neighbours": "O at 1.85, 1.87 and 2.06 Å; nearest metal Ga at 2.47 Å", "from_the_defect_Å": 1.79, "in_the_perfect_film": "O at 1.81, 1.83, 1.88 and 1.90 Å; nearest metal Ga at 2.98 Å", "moved_from_there_Å": 1.04, "s_electrons_gained_in_r²SCAN": 0.11, "initial-state_shift_in_r²SCAN_eV": 0.08, "of_which_the_change_from_the_perfect_film_eV": 0.07, "shift_with_the_hole_eV": {"r²SCAN": -0.4, "LAK": -0.42, "HSE06": -0.4}}, {"line": "Ga 2p of atom 28", "is": "a metal with a share of the trapped electrons", "neighbours": "O at 1.86, 1.87 and 1.93 Å; nearest metal Ga at 2.47 Å", "from_the_defect_Å": 1.64, "in_the_perfect_film": "O at 1.81, 1.83, 1.84 and 1.95 Å; nearest metal Zn at 2.97 Å", "moved_from_there_Å": 0.35, "s_electrons_gained_in_r²SCAN": 0.06, "initial-state_shift_in_r²SCAN_eV": 0.21, "of_which_the_change_from_the_perfect_film_eV": 0.15, "shift_with_the_hole_eV": {"r²SCAN": -0.21, "LAK": -0.25, "HSE06": -0.18}}], "other_atoms_within_4_Å": {"columns": "the atom (and its neighbours), its distance from the defect in Å, its initial-state shift in r²SCAN, and the change in that from the perfect film, in eV", "rows": ["O 110 (In2Ga) 2.31 0.14 0.17", "O 157 (In3Ga, was In2Ga) 2.48 -0.05 -0.40", "Zn 62 (4 O) 2.49 0.73 0.56", "In 22 (5 O, was 6 O) 2.78 0.19 -0.04", "In 11 (5 O, was 6 O) 2.81 -0.31 -0.23", "O 87 (InGa2) 2.84 -0.54 0.03", "O 108 (Ga2Zn, was Ga2) 2.88 0.16 0.10", "O 104 (InGaZn) 2.88 -0.25 -0.16", "In 21 (5 O, was 6 O) 2.97 -0.03 0.24", "O 106 (In3) 3.01 -0.29 0.12", "O 113 (InGaZn) 3.05 -0.32 -0.26", "O 85 (InGa2) 3.08 -0.12 -0.40", "O 76 (Ga2Zn) 3.08 -0.42 -0.64", "O 77 (In3Zn, was In2Zn) 3.17 0.12 0.25", "O 111 (InGaZn) 3.23 -0.06 0.19", "Zn 64 (4 O) 3.51 -0.17 0.00", "O 90 (InGa3, was InGa2) 3.67 0.48 0.73", "O 96 (Ga2Zn) 3.69 -0.06 -0.16", "O 154 (InGaZn2) 3.72 0.40 0.20", "Ga 59 (4 O) 3.83 0.08 -0.22", "In 16 (6 O, was 5 O) 3.92 -0.04 -0.21", "O 139 (In2Ga) 3.99 0.09 0.00"]}, "initial-state_shifts_in_r²SCAN_of_the_cell's_101_O": {"mean_change_from_the_perfect_film_of_the_16_within_4_Å_eV": -0.08, "greatest_eV": {"here": 0.78, "at_the_same_sites_in_the_perfect_film": 0.7}, "number_over_+0.8_eV": {"here": 0, "at_the_same_sites_in_the_perfect_film": 0}}, "rough_addition_to_the_shifts_beside_the_defect_if_it_were_alone,_with_no_background_or_free_carriers,_as_a_point_charge_in_the_film's_calculated_static_permittivity_eV": -0.2, "mean_seconds_for_one_hole_on_16_vCPUs,_with_the_last_two_starting_from_r²SCAN's_orbitals": {"the start in PBEsol": 288, "r²SCAN": 465, "LAK": 571, "HSE06": 2922}, "run_times": ["r²SCAN ground state, with core levels and field gradients, in VASP, 2 runs (174 atoms): 748 to 1,009 s each on 16 vCPUs (AMD EPYC).", "single points with a core hole in r²SCAN, then LAK, then HSE06, in VASP, 4 runs (174 atoms): 3,596 to 5,157 s each on 16 vCPUs (AMD EPYC, Intel Xeon).", "LAK ground state, with core levels and field gradients, in VASP (174 atoms): 868 s on 16 vCPUs (Intel Xeon).", "HSE06 ground state, with core levels and field gradients, in VASP (174 atoms): 1,935 s on 16 vCPUs (AMD EPYC)."]}